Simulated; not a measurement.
{"formula": "Mg2(AsO4)F", "space_group": "Cc", "property": "relaxed structure and formation energy", "method": {"name": "r²SCAN", "program": "dft", "known_error": "On oxides and halides in our tests, it missed measured formation enthalpies by 0.07 eV per atom and volumes by 1% on average. Its competing phases and elements may have used one too. Put on one zero, their energies agreed within 0.13 meV per atom in nine of ten, but about one magnetic run in fifty ended in another state."}, "notes": ["A learned potential took the relaxation's first steps, and DFT finished it. No distortion of lower symmetry was looked for, except any that an order of spins or orbitals brings, so the crystal may be unstable against one.", "The hull is built from a list of measured and predicted phases of these elements, in the same method. Most of those were relaxed by a learned potential and then loosely by DFT, which in a few left the potential's cell as it was.", "A label such as Mg1 counts that element's sites, in the structure's order.", "Our list of phases has no other structure of this formula, so none was compared.", "The gap in r²SCAN is typically 20 to 30% too narrow, by our tests."], "structure": {"cell": {"a": 12.986, "b": 6.497, "c": 9.868, "beta": 116.37}, "sites": [["Mg", "4a", 0, 0.1089, 0], ["Mg", "4a", 0.0879, 0.2513, 0.344], ["Mg", "4a", 0.2034, 0.2909, 0.8787], ["Mg", "4a", 0.3091, 0.1168, 0.2389], ["As", "4a", 0.3185, 0.3903, 0.6727], ["As", "4a", 0.4697, 0.1002, 0.058], ["O", "4a", 0.0142, 0.1993, 0.4907], ["O", "4a", 0.0681, 0.4585, 0.7333], ["O", "4a", 0.2144, 0.4453, 0.4985], ["O", "4a", 0.2738, 0.1883, 0.7412], ["O", "4a", 0.3411, 0.4188, 0.2981], ["O", "4a", 0.3425, 0.1556, 0.0604], ["O", "4a", 0.4403, 0.3374, 0.6604], ["O", "4a", 0.452, 0.0942, 0.4368], ["F", "4a", 0.1111, 0.0734, 0.9058], ["F", "4a", 0.1495, 0.1596, 0.1987]], "relaxed_in": "r²SCAN", "before_relaxation": {"source": "a guess, made by putting other elements into another crystal's structure, and relaxing or resizing it with learned potentials", "space_group": "Cc", "cell": {"a": 13.057, "b": 6.522, "c": 9.827, "beta": 117.11}, "sites": [["Mg", "4a", 0, 0.1096, 0], ["Mg", "4a", 0.0883, 0.252, 0.3451], ["Mg", "4a", 0.2037, 0.2901, 0.8786], ["Mg", "4a", 0.3087, 0.1167, 0.2376], ["As", "4a", 0.3193, 0.3896, 0.6732], ["As", "4a", 0.4697, 0.1004, 0.057], ["O", "4a", 0.0145, 0.1987, 0.4912], ["O", "4a", 0.0687, 0.4588, 0.7341], ["O", "4a", 0.2141, 0.4462, 0.4978], ["O", "4a", 0.274, 0.1884, 0.741], ["O", "4a", 0.342, 0.4186, 0.2987], ["O", "4a", 0.343, 0.1547, 0.0599], ["O", "4a", 0.4402, 0.3372, 0.66], ["O", "4a", 0.4528, 0.0936, 0.4354], ["F", "4a", 0.1124, 0.0736, 0.9087], ["F", "4a", 0.1501, 0.159, 0.2008]]}}, "values": {"formation_energy_eV_per_atom": -2.554, "energy_above_hull_meV_per_atom": 0, "cohesive_energy_eV_per_atom": 4.87, "band_gap_eV": 4.82, "gap_is_direct": false, "least_direct_gap_eV": 4.88, "density_g_per_cm3": 3.68, "volume_Å3_per_atom": 11.65, "magnetic_order": "none", "dimensions_of_bonding": 3, "is_polar": true, "nearest_neighbours_Å": {"As–O": 1.67, "Mg–F": 1.95, "Mg–O": 2.01}, "neighbours": {"Mg1 and Mg2": "4 O at 2.02 to 2.15 Å and 2 F at 2.02 to 2.18 Å", "Mg3 and Mg4": "1 F at 1.95 Å and 4 O at 2.01 to 2.09 Å", "As1 and As2": "4 O at 1.67 to 1.70 Å [AsO₄ tetrahedron, angles 105 to 113°]", "O1, O2, O3, O4, O5, O6, O7 and O8": "1 As at 1.67 to 1.70 Å and 2 Mg at 2.01 to 2.15 Å", "F1": "3 Mg (1 at 1.95, 1 at 2.05 and 1 at 2.18 Å)", "F2": "3 Mg (1 at 1.95, 1 at 2.02 and 1 at 2.08 Å)"}, "shortest_distances_of_other_pairs_Å": {"Mg–Mg": 3.2}, "lowest_mixture_of_other_formulas": [{"formula": "Mg3(AsO4)2", "space_group": "I-4", "share_of_atoms": 0.812, "formation_energy_eV_per_atom": -2.233, "structure_is_from": "the Materials Project"}, {"formula": "MgF2", "space_group": "P4_2/mnm", "share_of_atoms": 0.188, "formation_energy_eV_per_atom": -3.835, "structure_is_from": "the Materials Project"}], "energy_above_that_mixture_meV_per_atom": -21}, "notes_on_the_results": {"notes": ["Through their 4 O and 2 F, Mg1 and Mg2 each share edges with 3 Mg, and corners with 2 Mg (Mg–F–Mg 126 to 133°) and 4 As. Through their 4 O and 1 F, Mg3 and Mg4 each share an edge with 1 Mg, and corners with 4 Mg (Mg–O/F–Mg 111 to 133°) and 4 As. Through its 4 O, each As shares corners with 8 Mg.", "The formation energy is relative to hcp Mg, black As (not its usual form), O₂ molecules and F₂ molecules.", "The relaxed crystal is itself among the listed phases, one built by analogy with a form of Cd₂AsO₄F.", "No moments survive from a start with parallel spins.", "The band gap is indirect, from the zone-boundary point k = (1, 0, 0) to Γ. The least direct gap lies at Γ. Here k is in the reciprocal axes of the conventional cell."]}, "run_times": {"relaxation_and_ground_state": ["The learned potential PET-MAD, first guess at the structure, which DFT may not use (32 atoms): 22 s on 4 vCPUs (AMD EPYC).", "r²SCAN single point, 2 runs (32 atoms): 21 s (30 k-points, spin-polarised) and 23 s (120 k-points) on 16 vCPUs (AMD EPYC).", "r²SCAN relaxation (32 atoms, 30 k-points, 4 steps): 15 s on 16 vCPUs (AMD EPYC).", "r²SCAN single point with band energies, 2 runs (32 atoms, 30 k-points): 15 s (bands at 10 k-points) and 29 s (bands at 77 k-points) on 16 vCPUs (AMD EPYC).", "Together these used 29 vCPU-minutes."]}}